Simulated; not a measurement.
{"formula": "K2TlSeS", "space_group": "P2_1/m", "property": "plasma frequency and Fermi velocity", "method": {"name": "r²SCAN+rVV10", "program": "The DFT code and BoltzTraP2 26.3.1", "known_error": "In our tests on 28 metals, its plasma frequencies missed the measured ones by 13% in the median and were mostly too high, most of all in the magnets Fe and FeSn, at 1.7 and 2.6 times the measured."}, "notes": ["BoltzTraP2 interpolated the bands from 496 irreducible k-points. The sums over the Fermi surface are at 300 K, without spin–orbit coupling. The plasma frequency is Drude's, unscreened. All electrons are taken to have one mean free path λ, which isn't calculated. Correlations that make electrons heavier are left out."], "caution": "Some of these results are doubtful; see the notes after them.", "values": {"plasma_frequency_eV": 2.89, "rms_fermi_velocity_1e5_m_per_s": 9.93, "resistivity_times_mean_free_path_1e-16_ohm_m2": 58.2, "lowest_plasma_frequency_eV": 0.12, "highest_plasma_frequency_eV": 5.0, "resistivity_times_mean_free_path_along_best_axis_1e-16_ohm_m2": 19.5, "resistivity_times_mean_free_path_along_worst_axis_1e-16_ohm_m2": null}, "structure": {"cell": {"a": 7.592, "b": 5.205, "c": 7.939, "beta": 92.02}, "sites": [["K", "2e", -0.001, 0.25, 0.2108], ["K", "2e", 0.4817, 0.25, 0.1652], ["Tl", "2e", 0.6927, 0.25, 0.5627], ["Se", "2e", 0.2806, 0.25, 0.5663], ["S", "2e", 0.7587, 0.25, 0.8824]], "relaxed_in": "r²SCAN+rVV10", "starting_structure": "a calculated one from the Alexandria database"}, "ground_state": {"method": "r²SCAN+rVV10", "program": "dft", "energy_above_hull_meV_per_atom": 49, "magnetic_order": "none"}, "notes_on_the_results": {"notes": ["The plasma frequency is 5.00 eV along b, 0.24 at 4° from the normal to the bc plane and 0.12 at 4° from c, with a root mean square of 2.89. On their own k-mesh, these sums have 0.10 states per eV and atom at the Fermi level.", "The resistivity times λ is 19.5 × 10⁻¹⁶ Ω m² along b, 8200 at 3° from the normal to the bc plane and 32000 at 3° from c, with a harmonic mean of 58.2. A product of over 999 isn't given as a value, since it is only rough, and the k-mesh's noise can make it far too low.", "A plasma frequency under 0.2 eV may be mostly the k-mesh's noise.", "Its free electrons move almost only along one direction. Such a metal often opens a gap by a Peierls distortion, which needs a larger cell or less symmetry than the relaxation allows."]}, "run_times": {"this_property": ["r²SCAN+rVV10 single point with band energies, 5 runs (10 atoms, 144 k-points): from 14 s (bands at 190 k-points) to 37 s (bands at 320 k-points) on 16 vCPUs (Intel Xeon), summing to 2.0 min.", "BoltzTraP2, band interpolation and Boltzmann transport, 3 runs (10 atoms, 2 bands): from 3 s (72 irreducible k-points) to 3 s (496 irreducible k-points) on 4 vCPUs (AMD EPYC), summing to 9 s.", "Together these used 33 vCPU-minutes."]}}